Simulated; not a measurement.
{"formula": "ScPd3Cu2", "space_group": "Cmmm", "property": "relaxed structure and formation energy", "method": {"name": "r²SCAN", "program": "dft", "known_error": "On alloys and other crystals with few anions or none in our tests, it missed measured formation enthalpies by 0.05 eV per atom and volumes by 1.5% on average. Its competing phases and elements may have used any of our builds. Put on one zero, their energies agreed within 0.13 meV per atom in nine of ten, but about one magnetic run in fifty ended in another state."}, "notes": ["A learned potential took the relaxation's first steps, and DFT finished it. No distortion of lower symmetry was looked for, except any that an order of spins or orbitals brings, so the crystal may be unstable against one.", "The hull is built from a list of measured and predicted phases of these elements, in the same method. Most of those were relaxed by a learned potential and then loosely by DFT, which in a few left the potential's cell as it was.", "In our tests the cohesive energies of 22 transition metals missed by 0.4 eV per atom on average, and a compound carries its elements' errors in proportion.", "The states at the Fermi level are averaged over about 0.1 eV.", "A label such as Pd1 counts that element's sites, in the structure's order.", "The formation energy is relative to hcp Sc (ferromagnetic in r²SCAN, unlike the real metal; the moments lower that metal by about 40 meV per Sc atom), fcc Pd (ferromagnetic in r²SCAN, unlike the real metal; the moments lower that metal by about 10 meV per Pd atom) and fcc Cu.", "Our list of phases has no other structure of this formula, so none was compared."], "values": {"formation_energy_eV_per_atom": -0.488, "energy_above_hull_meV_per_atom": 101, "cohesive_energy_eV_per_atom": 4.51, "band_gap_eV": 0.0, "states_at_fermi_level_per_eV_per_atom": 0.38, "unenhanced_sommerfeld_coefficient_mJ_per_K2_per_mol_of_atoms": 0.89, "density_g_per_cm3": 9.37, "volume_Å3_per_atom": 14.52, "magnetic_order": "none", "dimensions_of_bonding": 3, "is_polar": false, "nearest_neighbours_Å": {"Pd–Cu": 2.59, "Sc–Pd": 2.63}, "neighbours": {"Sc": "8 Pd (2 at 2.63, 4 at 2.70 and 2 at 2.81 Å), 4 Cu (2 at 3.00 and 2 at 3.03 Å) and 2 Sc at 3.29 Å", "Pd1": "6 Cu (2 at 2.61, 2 at 2.65 and 2 at 2.73 Å), 2 Sc at 2.63 Å and 5 Pd (1 at 2.77 and 4 at 3.10 Å)", "Pd2": "5 Cu at 2.59 to 2.67 Å, 3 Sc (2 at 2.70 and 1 at 2.81 Å) and 6 Pd at 2.88 to 3.14 Å", "Cu1": "8 Pd (4 at 2.67 and 4 at 2.73 Å), 2 Cu at 3.00 Å and 4 Sc at 3.03 Å", "Cu2": "8 Pd at 2.61 Å and 2 Cu at 3.00 Å", "Cu3": "8 Pd (2 at 2.59, 4 at 2.64 and 2 at 2.65 Å), 2 Sc at 3.00 Å and 2 Cu at 3.03 Å"}, "lowest_mixture_of_other_formulas": [{"formula": "Sc2Pd5Cu", "space_group": "Pbam", "share_of_atoms": 0.667, "formation_energy_eV_per_atom": -0.832, "structure_is_by_analogy": true}, {"formula": "PdCu3", "space_group": "P4/mmm", "share_of_atoms": 0.333, "formation_energy_eV_per_atom": -0.102, "structure_is_from": "the Materials Project"}], "energy_above_that_mixture_meV_per_atom": 101}, "structure": {"cell": {"a": 4.411, "b": 13.178, "c": 5.994}, "sites": [["Sc", "4i", 0, 0.1576, 0], ["Pd", "4k", 0, 0, 0.2686], ["Pd", "8n", 0, 0.335, 0.2596], ["Cu", "2b", 0.5, 0, 0], ["Cu", "2c", 0.5, 0, 0.5], ["Cu", "4j", 0, 0.1713, 0.5]], "relaxed_in": "r²SCAN", "before_relaxation": {"source": "a calculated one from the Alexandria database", "space_group": "Cmmm", "cell": {"a": 4.506, "b": 13.464, "c": 5.945}, "sites": [["Sc", "4i", 0, 0.1593, 0], ["Pd", "4k", 0, 0, 0.2657], ["Pd", "8n", 0, 0.3352, 0.2581], ["Cu", "2b", 0.5, 0, 0], ["Cu", "2c", 0.5, 0, 0.5], ["Cu", "4j", 0, 0.1711, 0.5]]}}, "notes_on_the_results": {"notes": ["No lower state came from starting with parallel or opposed spins."]}, "run_times": {"relaxation_and_ground_state": ["The learned potential PET-MAD, first guess at the structure, which DFT may not use (12 atoms): 16 s on 4 vCPUs (AMD EPYC).", "r²SCAN single point, 7 runs (12 atoms): from 22 s (192 k-points, light settings) to 62 s (200 k-points, spin-polarised, light settings) on 4 vCPUs (Intel Xeon), summing to 4.1 min.", "r²SCAN single point, 5 runs: from 11 s (12 atoms, 540 k-points) to 32 s (24 atoms, 96 k-points, spin-polarised, light settings) on 16 vCPUs (Intel Xeon), summing to 1.9 min.", "r²SCAN relaxation (12 atoms, 216 k-points, 6 steps): 13 s on 16 vCPUs (Intel Xeon).", "r²SCAN single point with band energies (12 atoms, 270 k-points, bands at 238 k-points): 25 s on 16 vCPUs (Intel Xeon).", "Together these used 57 vCPU-minutes."]}}